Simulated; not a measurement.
{"formula": "NaMg2In2Cl7", "space_group": "C2/m", "property": "relaxed structure and formation energy", "method": {"name": "r²SCAN+rVV10", "program": "dft"}, "notes": ["A learned potential took the relaxation's first steps, and DFT finished it. No distortion of lower symmetry was looked for, except any that an order of spins or orbitals brings, so the crystal may be unstable against one.", "The hull is built from a list of measured and predicted phases of these elements, in the same method. Most of those were relaxed by a learned potential and then loosely by DFT, which in a few left the potential's cell as it was.", "A label such as Cl1 counts that element's sites, in the structure's order.", "The formation energy is relative to bcc Na, hcp Mg, fcc In and Cl₂ molecules.", "Our list of phases has no other structure of this formula, so none was compared.", "The gap of a halide in r²SCAN+rVV10 is typically 25 to 35% too narrow, by our tests."], "structure": {"cell": {"a": 6.962, "b": 6.941, "c": 12.941, "beta": 101.23}, "sites": [["Na", "2a", 0, 0, 0], ["Mg", "4i", 0.4304, 0, 0.8049], ["In", "4i", 0.1807, 0, 0.3697], ["Cl", "2b", 0, 0.5, 0], ["Cl", "4i", 0.3772, 0, 0.6122], ["Cl", "8j", 0.1903, 0.2539, 0.8137]], "relaxed_in": "r²SCAN+rVV10", "before_relaxation": {"source": "a calculated one from the Alexandria database", "space_group": "C2/m", "cell": {"a": 7.093, "b": 7.057, "c": 13.314, "beta": 103.11}, "sites": [["Na", "2a", 0, 0, 0], ["Mg", "4i", 0.4182, 0, 0.8069], ["In", "4i", 0.2041, 0, 0.3642], ["Cl", "2b", 0, 0.5, 0], ["Cl", "4i", 0.3524, 0, 0.6163], ["Cl", "8j", 0.1785, 0.2532, 0.8161]]}}, "values": {"formation_energy_eV_per_atom": -1.732, "energy_above_hull_meV_per_atom": 80, "cohesive_energy_eV_per_atom": 3.34, "band_gap_eV": 3.6, "gap_is_direct": true, "least_direct_gap_eV": 3.6, "density_g_per_cm3": 2.97, "volume_Å3_per_atom": 25.56, "magnetic_order": "none", "dimensions_of_bonding": 3, "is_polar": false, "nearest_neighbours_Å": {"Mg–Cl": 2.45, "In–Cl": 3.04, "Na–Cl": 3.37}, "neighbours": {"Na": "12 Cl at 3.37 to 3.48 Å [NaCl₁₂ cuboctahedron]", "Mg": "6 Cl (3 at 2.45 and 3 at 2.48 Å) [MgCl₆ octahedron, angles 87 to 94°]", "In": "8 Cl at 3.04 to 3.61 Å [1 more Cl at 3.94 Å]", "Cl1": "2 Mg at 2.48 Å (180° apart) and 4 Na (2 at 3.47 and 2 at 3.48 Å)", "Cl2": "1 Mg at 2.45 Å and 4 In (1 at 3.04, 1 at 3.17 and 2 at 3.51 Å)", "Cl3": "2 Mg at 2.45 and 2.48 Å (174° apart), 2 In at 3.19 and 3.61 Å and 2 Na at 3.37 and 3.45 Å"}, "shortest_distances_of_other_pairs_Å": {"Mg–In": 3.85}, "lowest_mixture_of_other_formulas": [{"formula": "MgInCl3", "space_group": "Pnma", "share_of_atoms": 0.764, "formation_energy_eV_per_atom": -1.744, "structure_is_by_analogy": true}, {"formula": "Na6MgCl8", "space_group": "Fm-3m", "share_of_atoms": 0.208, "formation_energy_eV_per_atom": -2.165, "structure_is_from": "the Materials Project"}, {"formula": "In7Cl9", "space_group": "Pa-3", "share_of_atoms": 0.025, "formation_energy_eV_per_atom": -1.137, "structure_is_from": "the Materials Project"}, {"formula": "In", "share_of_atoms": 0.003}], "energy_above_that_mixture_meV_per_atom": 80}, "notes_on_the_results": {"notes": ["Through its 12 Cl, Na shares faces with 4 Na, 8 Mg and 2 In, and corners with 4 Na and 8 In. Through its 6 Cl, Mg shares faces with 4 Na and 3 In, an edge with 1 In, and corners with 5 Mg (Mg–Cl–Mg 174 to 180°) and 1 In. Through its 8 Cl, In shares faces with 1 Na and 3 Mg, edges with 1 Mg and 7 In, and corners with 4 Na, 1 Mg and 2 In.", "No moments survive from a start with parallel spins.", "The band gap is direct, at the zone-boundary point k = (0.5, 0.5, −0.5). Here k is in the reciprocal axes of the conventional cell."], "on_the_method": {"known_error": "On compounds with a large volume per atom in our tests, it missed measured formation enthalpies by 0.06 eV per atom and volumes by 1.7% on average. Its competing phases and elements may have used any of our builds. Put on one zero, their energies agreed within 0.13 meV per atom in nine of ten, but about one magnetic run in fifty ended in another state."}}, "run_times": {"relaxation_and_ground_state": ["The learned potential PET-MAD, first guess at the structure, which DFT may not use (12 atoms): 11 s on 4 vCPUs (AMD EPYC).", "r²SCAN+rVV10 single point (12 atoms, 32 k-points, spin-polarised): 20 s on 4 vCPUs (Intel Xeon).", "r²SCAN+rVV10 relaxation, 2 runs (12 atoms): 8 s (147 k-points, 2 steps) and 11 s (32 k-points, 10 steps) on 16 vCPUs (Intel Xeon).", "r²SCAN+rVV10 single point with band energies (12 atoms, 36 k-points, bands at 75 k-points): 7 s on 16 vCPUs (Intel Xeon).", "r²SCAN+rVV10 single point with band energies (12 atoms, 36 k-points, bands at 8 k-points): 4 s on 4 vCPUs (AMD EPYC).", "Together these used 9.3 vCPU-minutes."]}}